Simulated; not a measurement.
{"formula": "Li2EuGeO2S2", "space_group": "C2", "property": "effective masses", "method": {"name": "r²SCAN without spin–orbit coupling or phonons, as the bare bands' conductivity masses, averaged over each edge's carriers at 300 K", "program": "The DFT code and BoltzTraP2 26.3.1", "known_error": "We have no test on magnets or on bands as narrow as its holes', whose masses depend strongly on the functional, and whose real carriers often hop as small polarons."}, "notes": ["A carrier's mass is the harmonic mean over directions.", "The distance to the next band is the least at one k-point, among the states within 0.1 eV of the edge.", "A density-of-states mass is that of one band with both spins which would hold as many carriers.", "Spin–orbit coupling on its heavy atoms can change the masses markedly.", "The moments are held in their order, which a real crystal may have lost at 300 K. Another order, even of nearly the same energy, can halve or double a heavy mass.", "Values are capped at 50 mₑ. A heavier mass is only rough, and the interpolation's noise can make it far too light.", "r²SCAN puts europium's filled 4f states too high, so the holes here may be theirs where a real crystal's aren't.", "Coordinates of k are in the reciprocal axes of the conventional cell.", "The remaining notes are on the crystal's structure and ground state.", "r²SCAN can make the volume of a compound of divalent Eu 5% too small.", "r²SCAN puts europium's filled 4f states too high, so the real gap may be much wider than r²SCAN's.", "r²SCAN can choose the wrong magnetic order, or give one to a crystal that really has none."], "caution": "Some of these results are doubtful; see the notes after them.", "structure": {"cell": {"a": 9.419, "b": 5.593, "c": 5.833, "beta": 120.25}, "sites": [["Li", "4c", 0.2432, 0, 0.6618], ["Eu", "2a", 0, 0.9265, 0], ["Ge", "2b", 0, 0.5515, 0.5], ["O", "4c", 0.1323, 0.7283, 0.4365], ["S", "4c", 0.1426, 0.3195, 0.8501]], "relaxed_in": "r²SCAN", "starting_structure": "a calculated one from the Open Quantum Materials Database"}, "values": {"electron_mass_mₑ": 0.78, "electron_masses_by_direction_mₑ": {"at 21° from [101]": 0.45, "along b": 0.83, "at 9° from [10−1]": 2.5}, "electron_density_of_states_mass_mₑ": 0.63, "effective_density_of_conduction_states_at_300_K_per_cm3": 1.2e+19, "conduction_bottom_at": "zone-boundary point k = (1, 0, 0)", "distance_to_the_next_conduction_band_of_its_spin_eV": 0.61, "distance_to_the_conduction_bottom_of_the_other_spin_eV": 0.21, "hole_mass_mₑ": "over 50", "hole_masses_by_direction_mₑ": {"along b": "over 50", "at 19° from c": "over 50", "at 19° from the normal to the bc plane": "over 50"}, "hole_density_of_states_mass_mₑ": 36, "effective_density_of_valence_states_at_300_K_per_cm3": 5.5e+21, "valence_top_at": "zone-boundary point k = (1, 0, −0.5)", "distance_to_the_next_valence_band_of_its_spin_eV": 0.0, "distance_to_the_valence_top_of_the_other_spin_eV": 2.97}, "ground_state": {"method": "r²SCAN", "program": "dft", "energy_above_hull_meV_per_atom": 78, "magnetic_order": "ferromagnetic", "kind_of_order_is_decided_in_this_method": false}, "notes_on_the_results": {"notes": ["Holes, whose edge lies at the zone-boundary point k = (1, 0, −0.5): 140 mₑ along b, 150 at 19° from c and 190 at 19° from the normal to the bc plane, with a harmonic mean of 160. Their density-of-states mass, that of one band with both spins which would hold as many carriers as all their valleys do, is 36.2 mₑ. At the edge's own wavevector, the next band of its spin lies 0.02 eV lower. Among the states within 0.1 eV of the edge, that vertical distance falls to zero. The other spin's edge lies about 2.97 eV lower.", "HSE06 puts the conduction bottom at Γ, so the electrons' masses may differ from these.", "The gap of these bands, 0.84 eV, is well under HSE06's, 2.72, so their edges may be other states than the real ones, or have other shapes.", "The remaining notes are on the crystal's structure and ground state.", "The magnetic order is undecided, since the lowest states are too close to rank with confidence.", "The gap depends on the order: in r²SCAN and on the same k-points, another state, with opposed spins and no net moment, has a gap that is 0.10 eV wider."]}, "run_times": {"this_property": ["r²SCAN single point with band energies, 5 runs (8 atoms, 294 k-points, spin-polarised): from 25 s (bands at 114 k-points) to 46 s (bands at 320 k-points) on 16 vCPUs (Intel Xeon), summing to 2.5 min.", "BoltzTraP2, band interpolation and Boltzmann transport (8 atoms, 9 bands, 629 irreducible k-points): 10 s on 4 vCPUs (Intel Xeon).", "Together these used 41 vCPU-minutes."]}}